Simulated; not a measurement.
{"formula": "Li3PaHf2Se6", "space_group": "C2/m", "property": "relaxed structure and formation energy", "method": {"name": "r²SCAN", "program": "dft", "known_error": "On compounds of Pa to Cm in our tests, with or without rVV10, it missed over 50 measured formation enthalpies by 0.07 to 0.08 eV per atom and 147 volumes by 2.2% on average. Its competing phases and elements may have used any of our builds. Put on one zero, their energies agreed within 0.13 meV per atom in nine of ten, but about one magnetic run in fifty ended in another state."}, "notes": ["A learned potential took the relaxation's first steps, and DFT finished it. No distortion of lower symmetry was looked for, except any that an order of spins or orbitals brings, so the crystal may be unstable against one.", "The values with spin–orbit coupling rest on a further run, with no atom moved and the spins started along c. All the others leave it out. With Pa to Cm we haven't tested the coupling's effect on the formation energy against measurement, and it can differ much between functionals and between programs.", "The hull is built from a list of measured and predicted phases of these elements, in the same method. Most of those were relaxed by a learned potential and then loosely by DFT, which in a few left the potential's cell as it was.", "In our tests the cohesive energies of 22 transition metals missed by 0.4 eV per atom on average, and a compound carries its elements' errors in proportion.", "In our tests the cohesive energies of Th to Cm missed by up to 1 eV per atom.", "The states at the Fermi level are averaged over about 0.1 eV.", "A label such as Li1 counts that element's sites, in the structure's order.", "Our list of phases has no other structure of this formula, so none was compared.", "Few compounds of Pa have been made, so a missing competing phase is likelier than usual.", "A partly filled 5f shell has several states in r²SCAN, and a calculation can end in one that is up to 0.1 eV per atom above the lowest, with another gap and another ranking of the magnetic orders. In our tests, r²SCAN's volumes for metals with moments on uranium, plutonium or americium ran from 6% too small to 15% too large.", "Protactinium has no stable isotope, so this crystal is radioactive.", "DFT can miss strong correlation in the 5f bands of protactinium, so the real states at the Fermi level may be quite different.", "r²SCAN can give a metal moments that are too large, or that the real one lacks, and can choose the wrong order."], "caution": "Some of these results are doubtful; see the notes after them.", "structure": {"cell": {"a": 6.629, "b": 11.482, "c": 7.008, "beta": 108.24}, "sites": [["Li", "2a", 0, 0, 0], ["Li", "4g", 0, 0.3315, 0], ["Pa", "2d", 0, 0.5, 0.5], ["Hf", "4h", 0, 0.1552, 0.5], ["Se", "4i", 0.2414, 0, 0.7622], ["Se", "8j", 0.2445, 0.1764, 0.2529]], "relaxed_in": "r²SCAN", "before_relaxation": {"source": "a calculated one from the Alexandria database", "space_group": "C2/m", "cell": {"a": 6.573, "b": 11.389, "c": 7.045, "beta": 108.13}, "sites": [["Li", "2a", 0, 0, 0], ["Li", "4g", 0, 0.3359, 0], ["Pa", "2d", 0, 0.5, 0.5], ["Hf", "4h", 0, 0.1669, 0.5], ["Se", "4i", 0.2383, 0, 0.754], ["Se", "8j", 0.2424, 0.1731, 0.2464]]}}, "values": {"formation_energy_eV_per_atom": -1.449, "energy_above_hull_meV_per_atom": 49, "cohesive_energy_eV_per_atom": 4.7, "band_gap_eV": 0.0, "states_at_fermi_level_per_eV_per_atom": 0.29, "unenhanced_sommerfeld_coefficient_mJ_per_K2_per_mol_of_atoms": 0.68, "density_g_per_cm3": 7.1, "volume_Å3_per_atom": 21.11, "magnetic_order": "antiferromagnetic", "kind_of_order_is_decided_in_this_method": true, "net_moment_μB_per_formula_unit": 0.0, "formation_energy_with_spin_orbit_eV_per_atom": -1.446, "band_gap_with_spin_orbit_eV": 0.0, "states_at_fermi_level_with_spin_orbit_per_eV_per_atom": 0.34, "dimensions_of_bonding": 3, "is_polar": false, "nearest_neighbours_Å": {"Li–Se": 2.65, "Hf–Se": 2.7, "Pa–Se": 2.85}, "neighbours": {"Li1": "6 Se (2 at 2.65 and 4 at 2.84 Å) [LiSe₆ octahedron, angles 87 to 93°]", "Li2": "6 Se (2 at 2.67, 2 at 2.77 and 2 at 2.81 Å) [LiSe₆ octahedron, angles 85 to 96°]", "Pa": "6 Se (4 at 2.85 and 2 at 2.88 Å) and 4 Hf at 3.76 Å [PaSe₆ octahedron]", "Hf": "6 Se (2 at 2.70, 2 at 2.73 and 2 at 2.79 Å), 1 Hf at 3.56 Å and 2 Pa at 3.76 Å [HfSe₆ octahedron, angles 85 to 98°]", "Se1": "3 Li (1 at 2.65 and 2 at 2.77 Å), 2 Hf at 2.70 Å and 1 Pa at 2.88 Å", "Se2": "3 Li (1 at 2.67, 1 at 2.81 and 1 at 2.84 Å), 2 Hf at 2.73 and 2.79 Å and 1 Pa at 2.85 Å"}, "shortest_distances_of_other_pairs_Å": {"Li–Li": 3.81, "Li–Hf": 3.93, "Li–Pa": 4.0}, "lowest_mixture_of_other_formulas": [{"formula": "Li2HfSe3", "space_group": "C2/m", "share_of_atoms": 0.5, "formation_energy_eV_per_atom": -1.529, "structure_is_from": "Alexandria"}, {"formula": "Pa2Se3", "space_group": "Pnma", "share_of_atoms": 0.208, "formation_energy_eV_per_atom": -1.596, "structure_is_by_analogy": true}, {"formula": "HfSe", "space_group": "P-6m2", "share_of_atoms": 0.167, "formation_energy_eV_per_atom": -1.331, "structure_is_by_analogy": true}, {"formula": "Li2Se", "space_group": "Fm-3m", "share_of_atoms": 0.125, "formation_energy_eV_per_atom": -1.429, "structure_is_from": "the Materials Project"}], "energy_above_that_mixture_meV_per_atom": 49}, "notes_on_the_results": {"notes": ["Through its 6 Se, each Li shares edges with 6 Li, 2 Pa and 4 Hf, and corners with 2 Pa and 4 Hf. Through its 6 Se, Pa shares edges with 6 Li and 6 Hf, and corners with 6 Li. Through its 6 Se, Hf shares edges with 6 Li, 3 Pa and 3 Hf, and corners with 6 Li.", "The formation energy is relative to bcc Li, tetragonal Pa, hcp Hf and trigonal Se.", "The moments on protactinium are the spins alone, without the orbital moment, which opposes the spin and is usually as large or larger. The real moments on protactinium, and their order, may be quite different, and in many such metals they vanish.", "Against the structure on which the magnetic orders were first compared, the lowest one's relaxation shifts atoms by up to 0.12 Å."]}, "run_times": {"relaxation_and_ground_state": ["The learned potential PET-MAD, first guess at the structure, which DFT may not use (12 atoms): 13 s on 4 vCPUs (AMD EPYC).", "r²SCAN single point, 2 runs (12 atoms): 15 s (135 k-points, light settings) and 30 s (36 k-points, spin-polarised) on 4 vCPUs (Intel Xeon).", "r²SCAN single point, 15 runs (spin-polarised): from 10 s (24 atoms, 81 k-points, light settings) to 1.7 min (24 atoms, 256 k-points) on 16 vCPUs, summing to 10 min.", "r²SCAN relaxation, 3 runs (spin-polarised): from 40 s (24 atoms, 90 k-points, 5 steps) to 2.1 min (24 atoms, 90 k-points, 7 steps) on 16 vCPUs, summing to 3.6 min.", "r²SCAN single point with band energies (24 atoms, 256 k-points, bands at 174 k-points, spin-polarised): 3.2 min on 16 vCPUs (Intel Xeon).", "r²SCAN single point with density of states (24 atoms, 48 k-points, 384-point k-mesh for the density of states, spin-polarised): 45 s on 16 vCPUs (AMD EPYC).", "r²SCAN+SOC single point with density of states (24 atoms, 48 k-points, 384-point k-mesh for the density of states): 6.8 min on 16 vCPUs (Intel Xeon).", "Together these used 6.6 vCPU-hours."]}}